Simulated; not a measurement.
{"formula": "Fr4PdSi2O7", "space_group": "P-1", "property": "spin–orbit splittings at the band edges", "method": {"name": "r²SCAN with spin–orbit coupling", "program": "dft", "known_error": "In our tests on 11 semiconductors with no atom heavier than tellurium, r²SCAN's split-off energies were typically 5% under the measured ones (in Carrier and Wei, arXiv:cond-mat/0403409), while its gaps are usually too narrow, and its spin splittings have had only one test against measurement (Sakano et al., arXiv:1205.3005)."}, "notes": ["The bands, and so the gap, were made self-consistent with spin–orbit coupling, with no atom moved.", "The crystal has an inversion, which with time reversal keeps every level twofold, so no band's spins are split.", "Coordinates of k are in the reciprocal axes of the conventional cell.", "The remaining notes are on the crystal's structure and ground state.", "Nearly all the compounds of Fr from which the hull is built are copies of like elements' compounds, so a missing competing phase is likelier than usual.", "In our tests on compounds of Rh, Ir, Pd, Pt or Au with oxygen or a halogen, the gap in r²SCAN was typically 30 to 50% narrower than HSE06's, which may itself be too wide."], "values": {"r²SCAN_gap_without_the_coupling_eV": 2.37, "r²SCAN_gap_with_the_coupling_eV": 2.34, "valence_top_at": "near k = (0.13, 0.31, 0.08)", "conduction_bottom_at": "zone-boundary point k = (0, 0.5, −0.5)", "valence_spin_splitting_meV": 0, "valence_spin_splitting_coefficient_α_eV_Å": 0, "conduction_spin_splitting_meV": 0, "conduction_spin_splitting_coefficient_α_eV_Å": 0}, "structure": {"cell": {"a": 6.625, "b": 7.71, "c": 7.723, "alpha": 115.12, "beta": 100.41, "gamma": 109.77}, "sites": [["Fr", "2i", 0.1637, 0.3956, 0.7781], ["Fr", "2i", 0.4424, 0.9618, 0.7278], ["Pd", "1a", 0, 0, 0], ["Si", "2i", 0.2942, 0.4182, 0.2835], ["O", "1h", 0.5, 0.5, 0.5], ["O", "2i", 0.0394, 0.2607, 0.2651], ["O", "2i", 0.3122, 0.6237, 0.271], ["O", "2i", 0.3236, 0.2403, 0.0864]], "relaxed_in": "r²SCAN", "starting_structure": "a guess, made by putting other elements into another crystal's structure, with its cell estimated from like compounds, by learned potentials and a fit to DFT's volumes"}, "ground_state": {"method": "r²SCAN", "program": "dft", "energy_above_hull_meV_per_atom": 0, "magnetic_order": "none"}, "notes_on_the_results": {"notes": ["Without the coupling, neither edge is a threefold level that lies clear of the other bands, so no split-off energy is given."]}, "run_times": {"this_property": ["r²SCAN+SOC single point with band energies (14 atoms, 36 k-points, with a search for the band edges over many further k-points): 15 min on 16 vCPUs (Intel Xeon)."]}}